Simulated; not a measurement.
{"formula": "Nb12RuIn3", "space_group": "Pmmm", "property": "plasma frequency and Fermi velocity", "method": {"name": "r²SCAN", "program": "The DFT code and BoltzTraP2 26.3.1", "known_error": "In our tests on 28 metals, its plasma frequencies missed the measured ones by 13% in the median and were mostly too high, most of all in the magnets Fe and FeSn, at 1.7 and 2.6 times the measured."}, "notes": ["BoltzTraP2 interpolated the bands from 2197 irreducible k-points. The sums over the Fermi surface are at 300 K, without spin–orbit coupling. The plasma frequency is Drude's, unscreened. All electrons are taken to have one mean free path λ, which isn't calculated. Correlations that make electrons heavier are left out."], "values": {"plasma_frequency_eV": 2.68, "rms_fermi_velocity_1e5_m_per_s": 2.52, "resistivity_times_mean_free_path_1e-16_ohm_m2": 18.9, "lowest_plasma_frequency_eV": 2.46, "highest_plasma_frequency_eV": 3.03, "resistivity_times_mean_free_path_along_best_axis_1e-16_ohm_m2": 16.0, "resistivity_times_mean_free_path_along_worst_axis_1e-16_ohm_m2": 20.9}, "structure": {"cell": {"a": 5.248, "b": 5.261, "c": 10.569}, "sites": [["Nb", "2i", 0.2582, 0, 0], ["Nb", "2j", 0.2449, 0, 0.5], ["Nb", "2r", 0, 0.5, 0.1158], ["Nb", "2r", 0, 0.5, 0.3694], ["Nb", "4v", 0.5, 0.2576, 0.2408], ["Ru", "1f", 0.5, 0.5, 0], ["In", "1h", 0.5, 0.5, 0.5], ["In", "2q", 0, 0, 0.2499]], "relaxed_in": "r²SCAN", "starting_structure": "a calculated one from the Alexandria database"}, "ground_state": {"method": "r²SCAN", "program": "dft", "energy_above_hull_meV_per_atom": 13, "magnetic_order": "none"}, "notes_on_the_results": {"notes": ["The plasma frequency is 3.03 eV along a, 2.51 along b and 2.46 along c, with a root mean square of 2.68. On their own k-mesh, these sums have 0.79 states per eV and atom at the Fermi level.", "The resistivity times λ is 16.0 × 10⁻¹⁶ Ω m² along a, 20.7 along b and 20.9 along c, with a harmonic mean of 18.9."]}, "run_times": {"this_property": ["r²SCAN single point with band energies, 11 runs (16 atoms, 168 k-points): from 8 s (bands at 60 k-points) to 1.8 min (bands at 732 k-points) on 16 vCPUs, summing to 9.9 min.", "BoltzTraP2, band interpolation and Boltzmann transport, 5 runs (16 atoms, 10 bands): from 2 s (132 irreducible k-points) to 25 s (2,197 irreducible k-points) on 4 vCPUs (Intel Xeon), summing to 38 s.", "Together these used 2.7 vCPU-hours."]}}